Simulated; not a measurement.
{"formula": "LaRuAl4Ge2", "space_group": "P4/mmm", "property": "relaxed structure and formation energy", "method": {"name": "r²SCAN", "program": "dft", "known_error": "On alloys and other crystals with few anions or none in our tests, it missed measured formation enthalpies by 0.05 eV per atom and volumes by 1.5% on average. Its competing phases and elements may have used any of our builds. Put on one zero, their energies agreed within 0.13 meV per atom in nine of ten, but about one magnetic run in fifty ended in another state."}, "notes": ["A learned potential took the relaxation's first steps, and DFT finished it. No distortion of lower symmetry was looked for, except any that an order of spins or orbitals brings, so the crystal may be unstable against one.", "The hull is built from a list of measured and predicted phases of these elements, in the same method. Most of those were relaxed by a learned potential and then loosely by DFT, which in a few left the potential's cell as it was.", "In our tests the cohesive energies of 22 transition metals missed by 0.4 eV per atom on average, and a compound carries its elements' errors in proportion.", "The states at the Fermi level are averaged over about 0.1 eV.", "The formation energy is relative to double hcp La, hcp Ru, fcc Al and diamond Ge.", "Our list of phases has no other structure of this formula, so none was compared."], "values": {"formation_energy_eV_per_atom": -0.6, "energy_above_hull_meV_per_atom": 32, "cohesive_energy_eV_per_atom": 4.64, "band_gap_eV": 0.0, "states_at_fermi_level_per_eV_per_atom": 0.28, "unenhanced_sommerfeld_coefficient_mJ_per_K2_per_mol_of_atoms": 0.65, "density_g_per_cm3": 5.44, "volume_Å3_per_atom": 18.82, "magnetic_order": "none", "dimensions_of_bonding": 3, "is_polar": false, "nearest_neighbours_Å": {"Ge–Ge": 2.47, "Ru–Al": 2.5, "La–Ge": 3.24}, "neighbours": {"La": "8 Ge at 3.24 Å and 8 Al at 3.56 Å", "Ru": "8 Al at 2.50 Å [cube]", "Al": "2 Ru at 2.50 Å, 2 Ge at 2.67 Å, 5 Al (1 at 2.68 and 4 at 2.99 Å) and 2 La at 3.56 Å", "Ge": "1 Ge at 2.47 Å, 4 Al at 2.67 Å and 4 La at 3.24 Å"}, "lowest_mixture_of_other_formulas": [{"formula": "LaAl2Ge2", "space_group": "P-3m1", "share_of_atoms": 0.625, "formation_energy_eV_per_atom": -0.549, "structure_is_from": "the Materials Project"}, {"formula": "RuAl2", "space_group": "Fddd", "share_of_atoms": 0.375, "formation_energy_eV_per_atom": -0.769, "structure_is_from": "the Materials Project"}], "energy_above_that_mixture_meV_per_atom": 32}, "structure": {"cell": {"a": 4.232, "c": 8.409}, "sites": [["La", "1a", 0, 0, 0], ["Ru", "1b", 0, 0, 0.5], ["Al", "4i", 0, 0.5, 0.3409], ["Ge", "2h", 0.5, 0.5, 0.1467]], "relaxed_in": "r²SCAN", "before_relaxation": {"source": "a calculated one, made by putting other elements into a structure from the Materials Project or the Crystallography Open Database and relaxing it with the learned potential PET-OMat", "space_group": "P4/mmm", "cell": {"a": 4.273, "c": 8.387}, "sites": [["La", "1a", 0, 0, 0], ["Ru", "1b", 0, 0, 0.5], ["Al", "4i", 0, 0.5, 0.3393], ["Ge", "2h", 0.5, 0.5, 0.146]]}}, "notes_on_the_results": {"notes": ["No moments survive from a start with parallel spins."]}, "run_times": {"relaxation_and_ground_state": ["The learned potential PET-MAD, first guess at the structure, which DFT may not use (8 atoms): 11 s on 4 vCPUs (AMD EPYC).", "r²SCAN single point, 4 runs (8 atoms): from 7 s (216 k-points, light settings) to 13 s (576 k-points) on 4 vCPUs (AMD EPYC), summing to 41 s.", "r²SCAN relaxation (8 atoms, 294 k-points, 5 steps): 18 s on 4 vCPUs (AMD EPYC).", "r²SCAN single point with band energies (8 atoms, 294 k-points, bands at 158 k-points): 14 s on 4 vCPUs (AMD EPYC).", "Together these used 5.6 vCPU-minutes."]}}